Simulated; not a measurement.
{"series": "Capture at the levels of H_i in 4H-SiC", "what_changes": "the charge", "about": "These values are gathered from the members' own records, and the series may have further members that aren't given here. A pair of members is compared in the methods that have both. The methods disagree on it if two put it in opposite orders, each by more than any stated margin, and it's otherwise too close to tell if one is within that margin. Signs are counted likewise. A percentage is null where the mean size is within the margin. Agreement between methods doesn't show that they're right.", "quantities": [{"quantity": "the level above the valence band, in eV", "methods_and_checks": ["DFT, in supercells of 120 to 224 sites, with the screened hybrid HSE06, r²SCAN with 1/ε∞ of exact exchange (DD-r²SCAN), the middle-range hybrid HISS and plain r²SCAN. Each has its own band edges and its own curves, along the line between the two charges' minima. A small v is a vacancy. HSE06's levels passed their lab check, missing 55 measured ones, mostly in Si, Ge and GaN, by 0.13 eV on average (10% of the gap), while HISS's and r²SCAN's failed it. HSE06's differences within a host missed by 0.14 eV, nearly their own mean size, its only three in oxides were about 0.4 eV too shallow, and no gate oxide or silicon nitride was checked."], "members": [{"member": "(+1/0)", "note": "0 is never the stable charge. Its own record has further notes.", "HSE06": 2.34, "DD-r²SCAN": 2.45, "HISS": 2.73, "r²SCAN": 1.89}, {"member": "(0/-1)", "note": "0 is never the stable charge. Its own record has further notes.", "HSE06": 1.24, "DD-r²SCAN": 1.36, "HISS": 1.51, "r²SCAN": 0.85}], "agreement": {"margin": 0.03, "all methods": {"on_each_member's_sign": {"agree": 2, "disagree": 0}, "on_each_pair's_order": {"disagree": 0}}, "DD-r²SCAN against HSE06": {"on_each_member's_sign": {"agree": 2, "disagree": 0}, "on_each_pair's_order": {"disagree": 0}, "mean_difference": 0.115, "mean_absolute_difference_as_percent_of_the_mean_size": 6.4, "mean_absolute_difference_in_changes_between_members_as_percent_of_their_mean_size": 0.9}, "HISS against HSE06": {"on_each_member's_sign": {"agree": 2, "disagree": 0}, "on_each_pair's_order": {"disagree": 0}, "mean_difference": 0.33, "mean_absolute_difference_as_percent_of_the_mean_size": 18.4, "mean_absolute_difference_in_changes_between_members_as_percent_of_their_mean_size": 10.9}, "r²SCAN against HSE06": {"on_each_member's_sign": {"agree": 2, "disagree": 0}, "on_each_pair's_order": {"disagree": 0}, "mean_difference": -0.42, "mean_absolute_difference_as_percent_of_the_mean_size": 23.5, "mean_absolute_difference_in_changes_between_members_as_percent_of_their_mean_size": 5.5}}}, {"quantity": "the mean of the two charges' relaxation energies, in eV", "methods_and_checks": ["DFT, in supercells of 120 to 224 sites, with the screened hybrid HSE06, r²SCAN with 1/ε∞ of exact exchange (DD-r²SCAN), the middle-range hybrid HISS and plain r²SCAN. Each has its own band edges and its own curves, along the line between the two charges' minima. A small v is a vacancy. These missed their lab check: 20 in HSE06, mostly in GaN, were too large by 0.17 eV on average (53% of their mean), as an offset and not a factor, though changes within a host were good to 28%."], "members": [{"member": "(+1/0)", "note": "0 is never the stable charge. Its own record has further notes. HSE06's, DD-r²SCAN's, HISS's and r²SCAN's rest on an extended curve.", "HSE06": 1.98, "DD-r²SCAN": 2.13}, {"member": "(0/-1)", "note": "0 is never the stable charge. Its own record has further notes.", "HSE06": 0.68, "DD-r²SCAN": 0.69, "HISS": 0.8, "r²SCAN": 0.58}]}, {"quantity": "the classical barrier to capturing an electron, in eV, where the level is in the gap and the curves give one under 2.5", "methods_and_checks": ["DFT, in supercells of 120 to 224 sites, with the screened hybrid HSE06, r²SCAN with 1/ε∞ of exact exchange (DD-r²SCAN), the middle-range hybrid HISS and plain r²SCAN. Each has its own band edges and its own curves, along the line between the two charges' minima. A small v is a vacancy. These missed their lab check: half of 16 in HSE06 were 0.12 to 2.3 eV where the measured activation energy is under 0.09, so a high one doesn't show that the real capture is slow."], "members": [{"member": "(+1/0)", "note": "0 is never the stable charge. Its own record has further notes. HSE06's, DD-r²SCAN's, HISS's and r²SCAN's rest on an extended curve."}, {"member": "(0/-1)", "note": "0 is never the stable charge. Its own record has further notes."}]}, {"quantity": "the classical barrier to capturing a hole, in eV, where the level is in the gap and the curves give one under 2.5", "methods_and_checks": ["DFT, in supercells of 120 to 224 sites, with the screened hybrid HSE06, r²SCAN with 1/ε∞ of exact exchange (DD-r²SCAN), the middle-range hybrid HISS and plain r²SCAN. Each has its own band edges and its own curves, along the line between the two charges' minima. A small v is a vacancy. These missed their lab check: half of 16 in HSE06 were 0.12 to 2.3 eV where the measured activation energy is under 0.09, so a high one doesn't show that the real capture is slow."], "members": [{"member": "(+1/0)", "note": "0 is never the stable charge. Its own record has further notes.", "HSE06": 0.03, "DD-r²SCAN": 0.03, "HISS": 0.02}, {"member": "(0/-1)", "note": "0 is never the stable charge. Its own record has further notes. DD-r²SCAN's, HISS's and r²SCAN's rest on an extended curve.", "r²SCAN": 0.05}]}]}